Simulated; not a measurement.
{"formula": "SrAgAsO4", "space_group": "Cmcm", "property": "point defect", "of": {"defect": "interstitial H"}, "method": {"name": "HSE06 supercell at one k-point, with the atoms held where r²SCAN left them after a search in PBEsol, and corrected for its size", "program": "VASP 6.6.1, with our DFT code for the band gap and the permittivities, and pydefect 0.10.1 for the correction", "known_error": "Hydrogen's levels were 0.09 eV from measured ones on average in eight semiconductors, though in wide gaps it came out deep where a shallow state is also seen."}, "notes": ["Charges from +1 to −1 were calculated, in a supercell of 84 atoms whose images lie 9.7 Å apart. There, at one mean-value k-point, away from Γ, VASP relaxed 13 defect structures with PBEsol, and then, with r²SCAN, the best at each charge that the defect held. A relaxation stops, often at its first step in the second functional, once it is predicted to gain under 4 meV more in the first or 8 meV in the second, and that gain is counted. One that runs out of steps may have up to 50 meV left. The size correction (after Kumagai and Oba) uses a static permittivity of 7.4 to 13.7 by axis.", "Only its likeliest places were calculated, so a lower one may have been missed. Only the nearest neighbours are listed, so longer bonds may be left out.", "The remaining notes are on the crystal's structure and ground state.", "r²SCAN puts Cu's and Ag's filled d levels too high, so such a compound's gap is typically 0.8 to 1.5 eV too narrow, and can close."], "caution": "Some of these results are doubtful; see the notes after them.", "structure": {"cell": {"a": 6.1, "b": 9.677, "c": 7.206}, "sites": [["Ag", "4c", 0, 0.3146, 0.25], ["Sr", "4a", 0, 0, 0], ["As", "4c", 0, 0.647, 0.25], ["O", "8f", 0, 0.2521, 0.5593], ["O", "8g", 0.2231, 0.541, 0.25]], "relaxed_in": "r²SCAN", "starting_structure": "a calculated one, made by putting other elements into a structure from the Materials Project or the Crystallography Open Database and relaxing it with the learned potential PET-OMat"}, "values": {"host_band_gap_eV": 3.12, "stable_charges": [1, -1], "further_charges_may_be_stable": true, "transition_levels": [{"charges": "+1/-1", "above_valence_band_eV": 3.04, "below_conduction_band_eV": 0.08}]}, "ground_state": {"method": "r²SCAN", "program": "our DFT code", "energy_above_hull_meV_per_atom": 37, "magnetic_order": "none"}, "notes_on_the_results": {"notes": ["VASP then ran HSE06 on three of the defect's structures and on the perfect cell, with the atoms held. Those are the states that were stable in r²SCAN or might become so, and the hybrid hasn't tested any other charge. The valence-band top is the perfect cell's highest level, moved by r²SCAN's step from its k-point to the true top, and the gap of 3.1 eV is HSE06's by our DFT code.", "As the Fermi level rises through the gap, the defect's charge goes from +1 to −1. (+1/−1) lies 3.04 eV above the valence-band top and 0.08 eV below the conduction-band bottom. It takes more than one electron at once, but there the charge 0 lies 0.03 eV higher by a hydrogen-like estimate, so near that a negative U isn't shown.", "Counting from the valence-band top, the study from r²SCAN's energies, in the same gap, has (+1/−1) at 2.77 eV.", "At a charge of +1, it has 1 O at 1.09 Å. At a charge of −1, it has 1 Ag at 1.60 Å, and one O atom has moved 1.3 Å away from it.", "The level (+1/−1) lies so near the conduction-band bottom that the charge −1 may not be stable. HSE06 often makes so wide a gap too narrow, by a few tenths of an eV or, in the widest, by over 2 eV, so levels may lie further from one edge or both than is given, and one just inside the true gap may be missed."]}, "run_times": {"this_property": ["Our DFT code, r²SCAN single point (14 atoms, 48 k-points): 7 s on 4 vCPUs (Intel Xeon).", "Our DFT code, HSE06 single point with band energies (14 atoms, 48 k-points, bands at 3 k-points): 52 s on 16 vCPUs (AMD EPYC).", "Our DFT code, r²SCAN single point with band energies (14 atoms, 90 k-points, bands at 4 k-points): 12 s on 4 vCPUs (Intel Xeon).", "Our DFT code, r²SCAN DFPT Γ-point phonons, permittivity and Born charges with their ground state (14 atoms, 72 k-points, further k-points of its own for the field's response): 6.0 min on 4 vCPUs (AMD EPYC 7R43).", "pydefect, finite-size charge corrections, 15 runs: 2 to 4 s each on 4 vCPUs, summing to 36 s.", "Its runs, timed or not, include those on the perfect crystal, and the semilocal search for the defect's structures."]}}